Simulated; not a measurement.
{"formula": "NiPd9Pt2", "space_group": "P4/mmm", "property": "plasma frequency and Fermi velocity", "method": {"name": "r²SCAN", "program": "The DFT code and BoltzTraP2 26.3.1", "known_error": "In our tests on 28 metals, its plasma frequencies missed the measured ones by 13% in the median and were mostly too high, most of all in the magnets Fe and FeSn, at 1.7 and 2.6 times the measured."}, "notes": ["The sums over the Fermi surface are at 300 K, without spin–orbit coupling. The plasma frequency is Drude's, unscreened. All electrons are taken to have one mean free path λ, which isn't calculated. Correlations that make electrons heavier are left out.", "These are the figures of the magnetic order that is given, and can change much with that order.", "The remaining notes are on the crystal's structure and ground state.", "r²SCAN can give a metal moments that are too large, or that the real one lacks, and can choose the wrong order."], "caution": "Some of these results are doubtful; see the notes after them.", "structure": {"cell": {"a": 3.882, "c": 11.701}, "sites": [["Ni", "1a", 0, 0, 0], ["Pd", "1c", 0.5, 0.5, 0], ["Pd", "2e", 0, 0.5, 0.5], ["Pd", "2h", 0.5, 0.5, 0.329], ["Pd", "4i", 0, 0.5, 0.1596], ["Pt", "2g", 0, 0, 0.3312]], "relaxed_in": "r²SCAN", "starting_structure": "a calculated one from the Alexandria database"}, "values": {"plasma_frequency_eV": 5.69, "rms_fermi_velocity_1e5_m_per_s": 3.75, "resistivity_times_mean_free_path_1e-16_ohm_m2": 7.51, "lowest_plasma_frequency_eV": 5.33, "highest_plasma_frequency_eV": 5.87, "resistivity_times_mean_free_path_along_best_axis_1e-16_ohm_m2": 7.0, "resistivity_times_mean_free_path_along_worst_axis_1e-16_ohm_m2": 8.77, "spin_polarisation_of_current_percent": 11}, "ground_state": {"method": "r²SCAN", "program": "dft", "energy_above_hull_meV_per_atom": 34, "magnetic_order": "ferromagnetic"}, "notes_on_the_results": {"notes": ["The plasma frequency is 5.87 eV in the ab plane and 5.33 along c, with a root mean square of 5.69.", "The resistivity times λ is 7.00 × 10⁻¹⁶ Ω m² in the ab plane and 8.77 along c, with a harmonic mean of 7.51.", "The mean plasma frequency is 4.24 eV for the majority spin and 3.79 eV for the minority spin, which add in squares. In these sums the two spins have 0.21 and 1.09 states per eV and atom, with root-mean-square velocities of 7.01 and 2.72 × 10⁵ m/s. With one relaxation time, the current's spin polarisation is 11%, in favour of the majority spin.", "A check of the slopes at some points suggests that the interpolation makes the plasma frequency about 4% too low."]}, "run_times": {"this_property": ["r²SCAN single point with band energies, 75 runs (12 atoms, 486 k-points, spin-polarised): from 19 s (bands at 56 k-points) to 1.8 min (bands at 320 k-points) on 16 vCPUs, summing to 56 min.", "BoltzTraP2, band interpolation and Boltzmann transport, 5 runs (12 atoms): from 18 s (30 bands, 56 irreducible k-points) to 55 s (31 bands, 1,836 irreducible k-points) on 4 vCPUs (AMD EPYC), summing to 2.6 min.", "BoltzTraP2, band interpolation and Boltzmann transport, 2 runs (12 atoms, 31 bands): 2.4 min (5,000 irreducible k-points) and 15 min (13,311 irreducible k-points) on 32 vCPUs (Intel Xeon).", "Together these used 25 vCPU-hours."]}}